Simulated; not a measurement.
{"formula": "Li2CdSn", "space_group": "F-43m", "property": "Seebeck coefficient against doping and temperature", "of": {"carriers": "electrons"}, "method": {"name": "Boltzmann equation at a constant relaxation time, on HSE06's bands with spin–orbit coupling, as our own script fitted them to its levels and r²SCAN's", "program": "The DFT code and BoltzTraP2 26.3.1", "known_error": "In our tests on five undoped semimetals at 300 K, it had the wrong sign in two, and missed the measured coefficients by 8 to 79 μV/K, while it gave another, Fe₂VAl, a false gap of about 1 eV. In later tests with the DFT code on ScAs and WSi₂, whose bands overlap by over 1 eV, it had the right signs, and missed their small coefficients by up to 7 μV/K. Our only test on a doped crystal whose bands overlap by over 0.1 eV in r²SCAN was Cu₃SbSe₄, which is really a semiconductor, and there it missed measured coefficients by up to 370 μV/K."}, "notes": ["BoltzTraP2 interpolated the bands from 594 k-points that symmetry leaves distinct, and misses further points near the edges by about 1 meV.", "Each mass is that of one parabolic band with as many electrons and the same conductivity or Seebeck coefficient. Those are of the electrons alone, and count the undoped crystal's own among them.", "While one sign of carrier conducts, the coefficient depends on how the relaxation time changes with energy, and not on its length. The second set of values has scattering in proportion to the density of states, which in doped crystals missed measurements by more, nearly always falling short, and sometimes had the wrong sign. Among undoped semimetals it had the measured sign in CoSi, NbP, NbAs, TaAs and ScAs, but on r²SCAN's bands not in Fe₂VAl.", "Doping only moves the Fermi level in the static crystal's bands, which is crude at 10²¹ per cm³. Phonon drag and polarons are left out, and whether the crystal can be so doped or so heated isn't calculated."], "caution": "Some of these results are doubtful; see the notes after them.", "structure": {"cell": {"a": 6.768}, "sites": [["Li", "4a", 0, 0, 0], ["Li", "4c", 0.25, 0.25, 0.25], ["Cd", "4b", 0.5, 0.5, 0.5], ["Sn", "4d", 0.75, 0.75, 0.75]], "relaxed_in": "r²SCAN", "starting_structure": "a calculated one from the Materials Cloud three-dimensional crystals database, as copied in the data set Massive Atomic Diversity"}, "values": {"net_doping_per_cm3": [1e+18, 1e+19, 1e+20, 1e+21], "seebeck_coefficient_microvolt_per_K": {"300 K": [18, 16, -6, -48], "600 K": [31, 28, -2, -93], "900 K": [31, 28, -2, -124]}, "seebeck_coefficient_with_scattering_by_density_of_states_microvolt_per_K": {"300 K": [51, 49, 25, -15], "600 K": [76, 75, 65, -25], "900 K": [81, 81, 78, -15]}, "conductivity_over_relaxation_time_1e18_per_ohm_m_s": {"300 K": [21, 21, 21, 64], "600 K": [27, 27, 26, 67], "900 K": [35, 35, 34, 71]}, "undoped_seebeck_coefficient_microvolt_per_K": {"300 K": 18, "600 K": 31, "900 K": 31}, "undoped_seebeck_coefficient_with_scattering_by_density_of_states_microvolt_per_K": {"300 K": 51, "600 K": 76, "900 K": 81}, "undoped_conductivity_over_relaxation_time_1e18_per_ohm_m_s": {"300 K": 21, "600 K": 27, "900 K": 35}, "undoped_carriers_of_each_sign_per_cm3": {"300 K": 7.9e+19, "600 K": 1.1e+20, "900 K": 1.5e+20}, "fermi_level_above_the_conduction_band_bottom_eV": {"300 K": [0.07, 0.08, 0.11, 0.34], "600 K": [0.06, 0.07, 0.1, 0.32], "900 K": [0.05, 0.05, 0.08, 0.3]}, "conductivity_mass_in_electron_masses": {"300 K": [0.36, 0.36, 0.38, 0.44], "600 K": [0.39, 0.39, 0.4, 0.43], "900 K": [0.41, 0.41, 0.41, 0.42]}, "seebeck_mass_in_electron_masses": {"300 K": [0.82, 0.82, 0.85, 1.6], "600 K": [0.95, 0.96, 1.0, 1.7], "900 K": [1.2, 1.2, 1.3, 1.9]}, "highest_power_factor_over_relaxation_time_1e10_W_per_m_K2_s": {"300 K": 15, "600 K": 57, "900 K": 110}, "doping_at_that_power_factor_per_cm3": {"300 K": 1e+21, "600 K": 1e+21, "900 K": 1e+21}, "seebeck_coefficient_at_that_power_factor_microvolt_per_K": {"300 K": -48, "600 K": -93, "900 K": -124}, "overlap_of_these_bands_eV": 0.28}, "ground_state": {"method": "r²SCAN", "program": "dft", "energy_above_hull_meV_per_atom": 0, "magnetic_order": "none"}, "notes_on_the_results": {"notes": ["The bands are r²SCAN's, corrected by a fit to HSE06's own levels at 57 k-points. Near the edges the fit misses a point that is left out of it by about 3 meV, on average.", "The bands have an overlap of 0.28 eV, against an overlap of 0.24 eV in r²SCAN with spin–orbit coupling. A narrow gap or an overlap can change much with the method, and these results with it.", "Within 0.3 eV of their bottom, the conduction bands have minima at X (3 valleys). Valleys with a barrier of under 15 meV between them count as one.", "If the real crystal has a gap, even HSE06 may leave it too narrow or closed, since the structure was relaxed without one, which can move the bonds that set it.", "The undoped crystal's own electrons and holes change the coefficient by 10 μV/K or more up to 10²⁰ per cm³ at 300 K, up to 10²⁰ at 600 K and up to 10²¹ at 900 K, and the second set's often at heavier doping and lower temperature too. Those values, of which some even have their sign reversed, hang on the overlap, and on giving electrons and holes the same relaxation time.", "The undoped values hang on the overlap, and the coefficient above all on the assumption that electrons and holes have the same relaxation time.", "The highest power factor is sought among the dopings of 10¹⁷ to 10²¹ per cm³ that give the coefficient the carriers' own sign, and leave the Fermi level within 0.5 eV of the overlap. At 300, 600 and 900 K it is still rising at one of those limits. At 300 and 600 K its coefficient is under 100 μV/K in size, so the carriers' own conduction of heat would leave a poor thermoelectric.", "The remaining notes are on the crystal's structure and ground state.", "Learned potentials relaxed some other structures of this formula and put them higher, and DFT didn't calculate them, so one may still be lower.", "The ground state's bands, in r²SCAN, touch or overlap only slightly, and that functional can close a real gap."]}, "run_times": {"this_property": ["r²SCAN+SOC single point with band energies, 5 runs (4 atoms, 9×9×9 k-mesh): from 8 s (bands at 4 k-points) to 13 s (bands at 29 k-points) on 4 vCPUs, summing to 51 s.", "r²SCAN+SOC single point with band energies, 3 runs (4 atoms, 9×9×9 k-mesh): from 9 s (bands at 132 k-points) to 13 s (bands at 248 k-points) on 16 vCPUs (AMD EPYC), summing to 32 s.", "Gaussian-process model of a hybrid's correction to the bands, 3 runs: 2 to 3 s each on 4 vCPUs (AMD EPYC), summing to 7 s.", "HSE06+SOC single point with band energies, 2 runs (4 atoms, 5×5×5 k-mesh, light settings): 41 s (bands at 20 k-points) and 54 s (bands at 27 k-points) on 16 vCPUs (AMD EPYC).", "BoltzTraP2, band interpolation and Boltzmann transport (4 atoms, 12 bands, 594 irreducible k-points): 35 s on 4 vCPUs (AMD EPYC).", "BoltzTraP2, band interpolation and search for valleys (4 atoms, 12 bands, 594 irreducible k-points): 34 s on 4 vCPUs (AMD EPYC).", "Together these used 42 vCPU-minutes."]}}